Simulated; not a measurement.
{"material": "amorphous Al₂Si₂O₇ on Si", "family": "amorphous insulators on silicon, germanium and other cubic channels", "design": {"channel": "Si", "host": "Si", "guest": "Al", "share": 0.5, "nitrogen": 0}, "what": "one cell of amorphous Al₂Si₂O₇", "formula": "Al22O77Si22", "method": "Quenched from the melt with the learned potential PET-MAD, which also gave the vibrations, and relaxed with its cell in r²SCAN (our DFT code). The gap with vibrations is from one snapshot, so its difference from the gap at rest is noisy. A gap is at Γ. It passes over one filled level for every 20 anions, and up to as many empty ones that are spread over fewer than ten atoms. The optical permittivity is from r²SCAN in VASP.", "check_against_measurements": {"summary": "This method failed its check, against internal photoemission from one group on 12 channels and photoemission from seven groups on silicon. Between channels, a change in the insulator's conduction edge over the channel's valence edge was 0.68 eV off (root mean square), where 0.5 was allowed and predicting no change gives 0.70. A change of insulator was 0.69 eV off for electrons, against 0.64, and 0.87 for holes, against 0.92. Without silica, both were about twice as far off as predicting no change. Against internal photoemission, the conduction edges of insulators other than silica lay 0.5 eV too low on silicon, on average, and 0.5 eV too high on germanium. Barriers for holes were 0.7 eV too high on average, and Al₂O₃'s and HfO₂'s on silicon 0.9 to 2.3 eV too high. Nine of the alloy channels weren't compared, SiGe among them. The channel's gap, which the barrier for electrons subtracts, is unchecked, as are the density, the permittivity and the bonds.", "properties": {}}, "caveats": ["By our own rule, a cell is partly crystallised if its cations' strongest Bragg peak is over half a perfect crystal's. Glassy ones have 0.15 to 0.4 of it, and some lie between.", "The hybrid's gaps of these glasses can miss those of real films by about 2 eV either way. Silica's is 9.9 eV against a measured 8.9 (Afanas'ev and Stesmans, 2000)."], "quench_ps": 13.8, "partly_crystallised": false, "density_g_cm3": 2.3, "optical_permittivity_zz": 2.213, "gap_ev": {"r2scan": 5.0, "hse06": 6.114, "dielectric_dependent_pbe0": 8.943, "dielectric_dependent_pbe0_with_vibrations": 8.568}, "cations": {"Al": {"anions_around": 4.136, "median_bond_angstrom": 1.784}, "Si": {"anions_around": 4.0, "median_bond_angstrom": 1.619}}, "largest_force_left_ev_angstrom": 0.023, "structure_from_learned_potential": {"lattice_angstrom": [[12.064, 0.0, 0.0], [0.0, 12.064, 0.0], [0.0, 0.0, 12.064]], "sites_fractional": [["Al", 0.1233, 0.6887, 0.6663], ["Si", 0.7502, 0.2044, 0.6733], ["O", 0.7933, 0.378, 0.935], ["Al", 0.1111, 0.9117, 0.5949], ["O", 0.7039, 0.1139, 0.3345], ["O", 0.1656, 0.9319, 0.9525], ["O", 0.8296, 0.9307, 0.699], ["Si", 0.1667, 0.3867, 0.3566], ["Si", 0.1885, 0.8094, 0.0064], ["O", 0.9232, 0.9476, 0.2801], ["Si", 0.5663, 0.0255, 0.6111], ["O", 0.5492, 0.6743, 0.1881], ["Al", 0.8977, 0.8831, 0.4037], ["O", 0.6078, 0.91, 0.6668], ["O", 0.4046, 0.5551, 0.0742], ["O", 0.3097, 0.1257, 0.2104], ["Al", 0.04, 0.4772, 0.5778], ["O", 0.2025, 0.2159, 0.0178], ["O", 0.7113, 0.6197, 0.4866], ["Si", 0.9269, 0.0345, 0.1806], ["O", 0.8058, 0.0607, 0.1285], ["O", 0.1037, 0.8307, 0.7177], ["O", 0.2438, 0.9152, 0.3047], ["O", 0.0449, 0.1165, 0.906], ["O", 0.5709, 0.4454, 0.1729], ["Si", 0.5511, 0.5741, 0.8283], ["O", 0.1742, 0.7778, 0.5399], ["O", 0.216, 0.556, 0.8959], ["Al", 0.3576, 0.2097, 0.3315], ["O", 0.9862, 0.1489, 0.2133], ["O", 0.2176, 0.5109, 0.3524], ["Al", 0.074, 0.5928, 0.9089], ["Al", 0.9208, 0.0275, 0.7479], ["O", 0.3706, 0.0649, 0.3885], ["O", 0.1733, 0.8115, 0.1367], ["Al", 0.6744, 0.6431, 0.6182], ["O", 0.5921, 0.6785, 0.9049], ["O", 0.114, 0.3122, 0.8393], ["Si", 0.6263, 0.7998, 0.9556], ["Si", 0.1166, 0.1291, 0.5973], ["O", 0.4242, 0.5269, 0.2929], ["O", 0.8799, 0.3787, 0.1611], ["O", 0.4393, 0.062, 0.6224], ["Al", 0.3518, 0.9971, 0.5292], ["O", 0.8409, 0.5425, 0.3328], ["Al", 0.8258, 0.4116, 0.2902], ["O", 0.1863, 0.2257, 0.6576], ["Si", 0.1915, 0.3382, 0.7321], ["O", 0.6929, 0.8677, 0.8614], ["O", 0.1425, 0.4546, 0.6801], ["O", 0.6964, 0.7994, 0.0678], ["O", 0.9252, 0.3971, 0.599], ["O", 0.7839, 0.2292, 0.5428], ["Si", 0.2002, 0.7906, 0.2648], ["O", 0.2658, 0.6497, 0.6823], ["Al", 0.6793, 0.0707, 0.1859], ["O", 0.6459, 0.1207, 0.6599], ["O", 0.966, 0.9303, 0.8653], ["O", 0.0471, 0.6205, 0.5568], ["Al", 0.2906, 0.5283, 0.7651], ["Al", 0.3378, 0.6136, 0.9648], ["Al", 0.7554, 0.2332, 0.4031], ["Si", 0.4874, 0.5575, 0.1782], ["O", 0.5742, 0.5846, 0.6974], ["Si", 0.5825, 0.3317, 0.2413], ["Al", 0.3149, 0.7322, 0.5599], ["O", 0.5117, 0.8683, 0.9895], ["O", 0.9992, 0.9795, 0.0797], ["O", 0.6895, 0.3459, 0.3261], ["O", 0.9814, 0.5217, 0.9832], ["O", 0.7722, 0.9312, 0.4509], ["O", 0.0758, 0.3936, 0.458], ["O", 0.4276, 0.9452, 0.1867], ["O", 0.6347, 0.2347, 0.1533], ["O", 0.8984, 0.7322, 0.4256], ["O", 0.0279, 0.6524, 0.7804], ["O", 0.008, 0.8833, 0.4982], ["O", 0.8533, 0.153, 0.7399], ["O", 0.7362, 0.7367, 0.3018], ["O", 0.0306, 0.1765, 0.5107], ["Si", 0.7194, 0.864, 0.7283], ["O", 0.6016, 0.4579, 0.8716], ["Si", 0.7937, 0.654, 0.3866], ["Si", 0.046, 0.9934, 0.9587], ["Si", 0.684, 0.3509, 0.8676], ["O", 0.5724, 0.0661, 0.0708], ["O", 0.3589, 0.6263, 0.4764], ["Si", 0.3365, 0.0024, 0.2692], ["Si", 0.3249, 0.5917, 0.3538], ["O", 0.2602, 0.2944, 0.3854], ["O", 0.621, 0.2445, 0.9293], ["O", 0.1036, 0.3551, 0.2445], ["O", 0.3134, 0.3837, 0.7593], ["O", 0.4151, 0.5757, 0.8418], ["O", 0.3762, 0.8585, 0.5441], ["O", 0.0941, 0.7475, 0.3269], ["O", 0.4383, 0.2466, 0.0565], ["O", 0.2049, 0.0284, 0.5537], ["Al", 0.9994, 0.2849, 0.1791], ["Al", 0.3221, 0.1617, 0.0629], ["O", 0.7434, 0.7382, 0.6931], ["O", 0.5765, 0.0094, 0.4743], ["Si", 0.6733, 0.9861, 0.3871], ["O", 0.8828, 0.2995, 0.369], ["Al", 0.0459, 0.7356, 0.4603], ["O", 0.0486, 0.0371, 0.6738], ["Al", 0.0213, 0.7955, 0.8291], ["Al", 0.6489, 0.7772, 0.2011], ["Si", 0.0951, 0.2366, 0.946], ["Al", 0.9048, 0.4092, 0.0156], ["O", 0.4832, 0.2726, 0.3046], ["O", 0.7053, 0.3128, 0.7404], ["O", 0.3682, 0.0396, 0.0012], ["O", 0.0805, 0.7407, 0.955], ["O", 0.641, 0.9375, 0.261], ["Al", 0.9556, 0.2993, 0.4986], ["O", 0.3004, 0.7033, 0.2801], ["O", 0.0043, 0.2947, 0.0267], ["Si", 0.465, 0.9713, 0.057], ["Si", 0.5614, 0.2058, 0.0393], ["O", 0.3013, 0.7524, 0.9718]]}, "structure_after_r2scan": {"lattice_angstrom": [[12.344, 0.062, 0.07], [0.062, 11.744, 0.14], [0.07, 0.14, 12.172]], "sites_fractional": [["Al", 0.1222, 0.6828, 0.6645], ["Si", 0.737, 0.2021, 0.6762], ["O", 0.7958, 0.3785, 0.9337], ["Al", 0.1084, 0.9115, 0.5878], ["O", 0.7003, 0.1163, 0.3367], ["O", 0.1602, 0.9408, 0.9502], ["O", 0.827, 0.9274, 0.6986], ["Si", 0.1667, 0.3876, 0.344], ["Si", 0.1868, 0.8164, 0.0061], ["O", 0.9166, 0.9381, 0.2697], ["Si", 0.5671, 0.0161, 0.6194], ["O", 0.5495, 0.6821, 0.189], ["Al", 0.898, 0.8851, 0.3998], ["O", 0.6118, 0.8942, 0.6699], ["O", 0.407, 0.562, 0.0779], ["O", 0.3172, 0.13, 0.2125], ["Al", 0.0331, 0.4764, 0.5699], ["O", 0.2016, 0.2106, 0.0199], ["O", 0.7301, 0.6156, 0.5041], ["Si", 0.9186, 0.0317, 0.1727], ["O", 0.7986, 0.0652, 0.1297], ["O", 0.1011, 0.8299, 0.7114], ["O", 0.2399, 0.9211, 0.3021], ["O", 0.0457, 0.1249, 0.8989], ["O", 0.5708, 0.4499, 0.1711], ["Si", 0.5559, 0.5772, 0.8369], ["O", 0.1714, 0.7764, 0.5366], ["O", 0.2252, 0.559, 0.9002], ["Al", 0.3604, 0.2131, 0.3323], ["O", 0.9819, 0.1432, 0.208], ["O", 0.2182, 0.511, 0.3203], ["Al", 0.083, 0.59, 0.912], ["Al", 0.917, 0.0273, 0.7374], ["O", 0.3723, 0.0638, 0.3914], ["O", 0.1686, 0.8192, 0.1351], ["Al", 0.6881, 0.6373, 0.6329], ["O", 0.5977, 0.6778, 0.9148], ["O", 0.1254, 0.3239, 0.844], ["Si", 0.6311, 0.801, 0.9651], ["Si", 0.1203, 0.1313, 0.5942], ["O", 0.4276, 0.5305, 0.294], ["O", 0.8812, 0.3781, 0.1583], ["O", 0.4406, 0.0481, 0.6277], ["Al", 0.3537, 0.9933, 0.5322], ["O", 0.8411, 0.5386, 0.335], ["Al", 0.8245, 0.4086, 0.2855], ["O", 0.1835, 0.2255, 0.6618], ["Si", 0.1895, 0.3451, 0.7276], ["O", 0.694, 0.871, 0.8679], ["O", 0.1288, 0.4522, 0.6702], ["O", 0.7, 0.8012, 0.0757], ["O", 0.9247, 0.388, 0.5812], ["O", 0.7493, 0.2298, 0.5456], ["Si", 0.2003, 0.7946, 0.2609], ["O", 0.265, 0.649, 0.6812], ["Al", 0.6758, 0.0729, 0.1911], ["O", 0.6379, 0.1107, 0.68], ["O", 0.9683, 0.9325, 0.8566], ["O", 0.0396, 0.624, 0.5583], ["Al", 0.304, 0.5369, 0.773], ["Al", 0.3413, 0.621, 0.9691], ["Al", 0.7482, 0.2358, 0.4079], ["Si", 0.4889, 0.5641, 0.1792], ["O", 0.5803, 0.5868, 0.7066], ["Si", 0.5819, 0.3349, 0.2434], ["Al", 0.308, 0.7262, 0.5529], ["O", 0.5155, 0.8647, 0.9986], ["O", 0.9842, 0.9799, 0.0669], ["O", 0.6891, 0.3488, 0.3218], ["O", 0.9852, 0.5226, 0.983], ["O", 0.7768, 0.9341, 0.4515], ["O", 0.0767, 0.4049, 0.4436], ["O", 0.4295, 0.94, 0.1962], ["O", 0.6271, 0.2342, 0.1568], ["O", 0.9022, 0.7314, 0.4178], ["O", 0.0364, 0.6479, 0.784], ["O", 0.0084, 0.887, 0.4901], ["O", 0.847, 0.1539, 0.7312], ["O", 0.7257, 0.7309, 0.3157], ["O", 0.0472, 0.1799, 0.4975], ["Si", 0.7225, 0.8581, 0.737], ["O", 0.6015, 0.4561, 0.8823], ["Si", 0.7972, 0.651, 0.3934], ["Si", 0.04, 0.998, 0.9509], ["Si", 0.686, 0.3492, 0.8733], ["O", 0.5685, 0.0634, 0.0786], ["O", 0.3358, 0.6144, 0.4697], ["Si", 0.3391, 0.0024, 0.2735], ["Si", 0.3207, 0.5914, 0.3428], ["O", 0.259, 0.296, 0.3812], ["O", 0.627, 0.2402, 0.9375], ["O", 0.1014, 0.3463, 0.24], ["O", 0.3093, 0.3927, 0.7468], ["O", 0.4214, 0.5829, 0.848], ["O", 0.3752, 0.8502, 0.5335], ["O", 0.1011, 0.7433, 0.3266], ["O", 0.4371, 0.2483, 0.0512], ["O", 0.2084, 0.0269, 0.5575], ["Al", 0.9993, 0.2819, 0.1732], ["Al", 0.323, 0.1621, 0.0639], ["O", 0.7538, 0.7272, 0.7136], ["O", 0.5823, 0.0077, 0.4835], ["Si", 0.6744, 0.9861, 0.3928], ["O", 0.8769, 0.2924, 0.3689], ["Al", 0.0463, 0.7369, 0.4565], ["O", 0.0427, 0.0396, 0.6631], ["Al", 0.0265, 0.7946, 0.8271], ["Al", 0.651, 0.7801, 0.2093], ["Si", 0.1001, 0.2401, 0.9456], ["Al", 0.9051, 0.4097, 0.0124], ["O", 0.4841, 0.2767, 0.3092], ["O", 0.6995, 0.3132, 0.7464], ["O", 0.3679, 0.0336, 0.0108], ["O", 0.0863, 0.7422, 0.9535], ["O", 0.6406, 0.9368, 0.2688], ["Al", 0.9692, 0.3014, 0.4782], ["O", 0.3037, 0.7095, 0.2707], ["O", 0.0074, 0.2959, 0.0244], ["Si", 0.4654, 0.9667, 0.0664], ["Si", 0.5584, 0.2052, 0.043], ["O", 0.3005, 0.7618, 0.9746]]}, "run_times": ["r²SCAN and HSE06 on the channel's crystal in our DFT code (8 atoms): 26 s on 16 vCPUs (Intel Xeon).", "melt, quench and vibrations of the glass with PET-MAD, 6 runs (121 atoms): 1,973 to 2,787 s each on 4 vCPUs (AMD EPYC).", "r²SCAN relaxation of the glass in our DFT code, 6 runs (121 atoms): 88 to 274 s each on 16 vCPUs (AMD EPYC).", "levels of the glass in our DFT code, once with HSE06 and twice with dielectric-dependent PBE0, 6 runs (121 atoms): 221 to 248 s each on 16 vCPUs (AMD EPYC).", "melt and quench of the insulator on the channel with PET-MAD, 10 runs (236 atoms): 491 to 3,204 s each on 16 vCPUs (AMD EPYC, Intel Xeon).", "r²SCAN relaxation of the stack in our DFT code, 10 runs (236 atoms): 77 to 493 s each on 16 vCPUs (AMD EPYC, Intel Xeon)."]}